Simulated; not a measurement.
{"material": "amorphous Ti₆₀Ta₄₀ oxide", "nominal_atomic_percent": {"O": 68.75, "Ta": 12.5, "Ti": 18.75}, "how_its_cells_were_made": "The learned potential PET-MAD-S 1.6 cooled 6 melts of about 96 atoms (starting temperature 3900 to 4100 K) at 86 to 90 K/ps, with its pressure corrected to DFT's, to 45% of their starting temperature, and then to 300 K in a few ps. VASP, in r²SCAN+rVV10 without spin, then relaxed each glass's atoms and volume at 0 K. Springs kept the hot anions from pairing. So fast a quench leaves more disorder than a real glass has, and the composition may really crystallise or unmix.", "cell": "Number 4 of 6. One cell's values scatter about the glass's.", "atoms_in_the_cell": {"O": 66, "Ta": 12, "Ti": 18}, "structure": {"method": "A learned potential's quench, last relaxed in r²SCAN+rVV10 by our DFT code.", "cubic_cell_side_angstrom": 10.537, "positions_angstrom": {"O": [[0.68, 3.63, 0.02], [4.89, 1.53, 2.22], [2.17, 2.05, 2.08], [2.84, 2.92, 9.15], [1.44, 0.82, 4.79], [7.74, 3.29, 9.64], [8.35, 9.79, 5.63], [4.09, 7.67, 6.9], [1.53, 7.58, 7.84], [5.34, 4.17, 7.6], [2.97, 5.33, 8.1], [6.32, 7.21, 3.87], [3.31, 8.9, 4.66], [0.3, 9.33, 2.83], [9.9, 2.91, 8.45], [0.65, 3.98, 6.46], [7.65, 2.19, 3.69], [0.45, 0.6, 10.1], [5.19, 9.36, 0.95], [3.8, 6.63, 3.32], [8.3, 0.73, 8.12], [9.52, 7.93, 8.56], [9.8, 1.87, 6.18], [6.98, 0.95, 0.39], [10.48, 7.72, 0.94], [0.63, 5.48, 8.98], [1.42, 8.65, 9.93], [3.85, 4.19, 2.72], [2.34, 3.43, 4.52], [8.68, 4.5, 4.9], [3.48, 2.22, 6.58], [10.34, 9.9, 7.46], [1.52, 1.36, 7.67], [4.0, 0.8, 4.28], [7.47, 2.84, 6.58], [3.51, 10.18, 7.23], [9.0, 6.03, 10.16], [1.28, 4.67, 2.3], [5.44, 1.65, 8.13], [2.44, 5.89, 5.52], [9.17, 5.69, 2.64], [5.76, 8.99, 5.31], [7.26, 8.52, 10.21], [5.23, 5.83, 5.85], [4.45, 1.48, 10.31], [5.48, 3.73, 0.1], [0.68, 8.82, 5.41], [6.83, 10.23, 3.04], [6.13, 0.89, 5.69], [5.23, 2.99, 4.62], [5.67, 6.55, 1.12], [9.04, 7.76, 4.54], [6.68, 4.34, 2.42], [7.83, 7.53, 6.94], [9.3, 10.16, 0.95], [2.38, 10.01, 1.59], [8.59, 5.06, 7.91], [1.09, 6.84, 3.48], [3.2, 10.23, 9.59], [8.14, 8.31, 2.34], [3.99, 7.61, 9.39], [10.13, 2.86, 3.35], [9.15, 3.5, 1.2], [6.15, 6.49, 8.92], [3.32, 5.21, 0.37], [10.29, 6.5, 6.38]], "Ta": [[3.55, 1.32, 8.53], [9.61, 8.38, 6.48], [8.41, 3.9, 3.02], [9.4, 4.17, 9.9], [9.9, 7.36, 2.82], [10.3, 0.98, 8.44], [7.54, 9.81, 1.11], [4.69, 7.35, 4.88], [9.15, 3.83, 6.55], [2.39, 5.4, 3.66], [4.7, 5.98, 7.72], [1.59, 2.3, 5.91]], "Ti": [[0.68, 9.63, 0.87], [7.98, 6.75, 8.55], [5.47, 2.8, 6.4], [6.08, 1.38, 3.74], [8.07, 0.96, 6.38], [0.59, 3.09, 1.88], [0.23, 7.22, 9.64], [7.39, 8.65, 4.11], [1.56, 9.59, 4.16], [2.9, 8.69, 8.43], [3.96, 0.17, 0.96], [3.49, 2.42, 3.22], [2.25, 4.5, 9.76], [6.27, 2.27, 9.85], [5.54, 7.77, 10.45], [4.41, 10.23, 5.6], [1.31, 5.9, 6.99], [5.12, 4.8, 1.44]]}}, "density": {"method": "The volume that VASP's r²SCAN+rVV10 gave after the learned potential's quench.", "known_error": "It was 4% from the measured density (root mean square) in 45 oxide glasses and dense films.", "g_per_cm3": 5.8}, "thermal_conductivity": {"method": "Calculated by the harmonic theory of Allen and Feldman, in r²SCAN+rVV10 without spin, by our plane-wave PAW DFT code. That relaxed the cell's atoms again at its volume, to 0.003 eV/Å, and found its force constants by perturbation theory, at 500 eV and Γ. They were interpolated to 4×4×4 wavevectors, with the long-ranged forces of the Born charges. A mode's diffusivity sums its couplings to the others by the heat flux, and we gave that sum's delta function a Gaussian's standard deviation of 1.2 meV, which is four spacings of the lower half of the modes. The modes have Bose–Einstein statistics, and the structure is frozen at every temperature. Anharmonicity, the long free paths of sound waves, any electrons' heat and a film's interfaces are left out.", "known_error": "It usually reads low, and it failed its check on films. For about 55 bulk oxide glasses at room temperature, it gave a median 0.8 of the measured value, and 0.65 to 1.1 for eight in ten. About a quarter of those were measured as diffusivities, which we multiplied by our own heat capacities. For 19 oxide and nitride films the median was 0.8 too, but that range was 0.5 to 1.6, and it predicted the changes between one laboratory's films no better than assuming none. In–Zn and In–Ga–Zn oxides read 0.45 to 0.75, and no oxide of Hf or Zr could be checked. Other temperatures are nearly unchecked, and the cold values can be much lower still, as Si₃N₄'s was at 100 K.", "at_300_k_w_per_m_k": 0.911, "along_x_y_and_z_at_300_k_w_per_m_k": [0.975, 0.925, 0.835], "by_temperature_w_per_m_k": {"100 K": 0.419, "150 K": 0.604, "200 K": 0.74, "250 K": 0.839, "300 K": 0.911, "400 K": 1.0, "500 K": 1.06, "600 K": 1.09}}, "dielectric_response": {"method": "Perturbation theory in r²SCAN+rVV10 by our DFT code, on a shifted 2×2×2 mesh, with the ions' part from the harmonic modes at Γ. One soft mode can dominate that part in a cell.", "known_error": "These weren't themselves checked against measurements. In 356 oxide cells both constants were a median 2% above those of a method in VASP, whose static constant erred by about 25% against measured oxides. That one was 1.6 to 1.8 times too high for five of nine films with much La or Zr, and only 0.4 to 0.6 of the four highest measured constants, those of Nb₂O₅, SrTa₂O₆, LaLuO₃ and a bismuth borate.", "electronic_dielectric_constant": 5.08, "static_dielectric_constant": 25.2, "mean_born_charges_e": {"O": -2.59, "Ta": 6.5, "Ti": 5.16}}, "run_times": ["r²SCAN+rVV10 relaxation, perturbation theory with a field and Allen–Feldman sums in our DFT code (96 atoms): 514 s on 16 vCPUs (AMD EPYC)."]}